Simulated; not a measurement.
{"formula": "Ag5Mn2F12", "space_group": "C2/m", "property": "refractive index and optical absorption", "method": {"name": "r²SCAN+U by independent particles, moved to HSE06's gap, without excitons, local fields, phonons or spin–orbit coupling", "program": "dft", "known_error": "We have no test on magnets, and in our tests on 54 other crystals with direct gaps over 1.2 eV, it missed the refractive index measured below the gap by 3% on average."}, "notes": ["HSE06 can hold up moments and open a false gap in a compound that is really a metal, as many with one d electron or a mixed valence are.", "The onsets share the error of HSE06's gap. In our tests on 44 magnetic insulators of 3d metals, HSE06 missed the measured gap, mostly an edge of absorption, by 0.7 eV on average, and was usually too wide.", "Coordinates of k are in the reciprocal axes of the conventional cell.", "The remaining notes are on the crystal's structure and ground state.", "r²SCAN+U can choose the wrong magnetic order, or give one to a crystal that really has none."], "caution": "Some of these results are doubtful; see the notes after them.", "structure": {"cell": {"a": 12.522, "b": 6.222, "c": 7.481, "beta": 109.2}, "sites": [["Ag", "2a", 0, 0, 0], ["Ag", "4i", 0.2925, 0, 0.0989], ["Ag", "4i", 0.304, 0, 0.6961], ["Mn", "4h", 0, 0.2495, 0.5], ["F", "4i", 0.009, 0, 0.6738], ["F", "4i", 0.4935, 0, 0.322], ["F", "8j", 0.1342, 0.2315, 0.0634], ["F", "8j", 0.1531, 0.2584, 0.5679]], "relaxed_in": "r²SCAN+U (U = 1.7 eV on Mn)", "starting_structure": "a calculated one from the Alexandria database"}, "values": {"refractive_index_at_long_wavelengths": 1.89, "electronic_permittivity": 3.6, "refractive_index_at_589_nm": 2.91, "refractive_index_at_589_nm_by_polarisation": {"perpendicular to the ab plane": 2.01, "along a": 3.22, "along b": 3.5}, "birefringence_at_long_wavelengths": 0.309, "birefringence_at_589_nm": 1.487, "abbe_number": null, "onset_of_direct_absorption_at_1_per_μm_eV": 2.06, "onset_above_band_gap_eV": 0.31, "onset_of_direct_absorption_at_10_per_μm_eV": 2.1, "direct_absorption_at_589_nm_per_μm": 10, "efficiency_of_an_ideal_solar_cell_0.5_μm_thick_by_direct_absorption_percent": 17.8}, "ground_state": {"method": "r²SCAN+U", "program": "dft", "energy_above_hull_meV_per_atom": 50, "magnetic_order": "ferrimagnetic", "kind_of_order_is_decided_in_this_method": false}, "notes_on_the_results": {"notes": ["Every transition is moved up by 1.31 eV, which makes the least direct gap 2.04 eV, as in HSE06. The band gap in HSE06 is 1.75 eV, and without a phonon or the flip of a spin nothing is absorbed between the two.", "The transition across r²SCAN+U's least direct gap, at a point near k = (0.02, 0.48, 0.49), is forbidden or nearly so: its Kane energy 2|p|²/m is under 0.01 eV. No transition at that point up to 3.0 eV higher has a mean Kane energy of 1 eV. But absorption is strong just above that gap, so the transition across the least direct gap doesn't describe the edge.", "The polarisations' onsets lie close together: their spread, from where one reaches 1 per μm to where all do, is 0.08 eV.", "Up to 9 eV, the mean ε₂, smoothed by 0.1 eV, has peaks of 3.7 at 2.2 eV, 3.6 at 2.8 eV, 1.2 at 6.3 eV and 1.7 at 7.5 eV.", "Light of 589 nm lies above the direct gap, so the index there is the real part of a complex one, which we haven't tested and which can change fast with the wavelength. The mean index doesn't rise from 656 nm to 486, where it is 2.25 and 1.95, so it has no Abbe number.", "The mean indices, the absorption, its onsets and the efficiency are from n and k averaged over the three principal polarisations, whose permittivities are the eigenvalues of the complex tensor. The electronic permittivity is the mean of those eigenvalues in the static limit, and so needn't be the mean index squared. At 589 nm the three polarisations have indices of 2.02, 3.22 and 3.50, and coefficients 4πk/λ of 0.83, 12 and 17 per μm. Where the polarisations differ much, a real film or powder can be far from their mean, depending on its grains' size and orientation.", "Sunlight (AM1.5G) offers 21.1 mA/cm² above the band gap of 1.75 eV, of which a film 500 nm thick on a mirror, with no reflection at its front, absorbs 13.4 by direct transitions. With only the radiative loss of a perfect absorber with that gap, a film's efficiency would be 17.8%. That is as uncertain as the absorption near the edge.", "The shift exceeds the gap that it corrects, so the strength of the absorption near the edge is uncertain. Where that absorption is strong, the index is uncertain too, even at long wavelengths. In a magnet one shift for all transitions is crude, and those within an ion's own shell, which colour many such crystals, are missing.", "The remaining notes are on the crystal's structure and ground state.", "The magnetic order is undecided, since the lowest states are too close to rank with confidence.", "The gap depends on the order: in r²SCAN+U and on the same k-points, another state, with opposed spins and no net moment, has a gap that is 0.05 eV wider.", "The crystal has moments on Ag, which has no U, and in our tests on such compounds the gap in r²SCAN+U was typically a third of HSE06's."]}, "run_times": {"this_property": ["HSE06 single point with band energies (19 atoms, 30 k-points, bands at 8 k-points, spin-polarised): 52 s on 16 vCPUs (AMD EPYC).", "r²SCAN+U single point with independent-particle optics (19 atoms, 144 k-points, 72-point k-mesh for the optics, 177 bands, k·p interpolation between the k-points, spin-polarised): 57 s on 16 vCPUs (AMD EPYC).", "r²SCAN+U single point with independent-particle optics (19 atoms, 144 k-points, 1 k-point for the optics, 35 empty bands, spin-polarised): 56 s on 16 vCPUs (AMD EPYC).", "Together these used 44 vCPU-minutes."]}}